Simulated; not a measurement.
{"formula": "Ga5As3Se3", "space_group": "Pmm2", "property": "point defect", "of": {"defect": "Se on As's site", "site": ["As", "2g", 0, 0.1718, 0.7573]}, "method": {"name": "r²SCAN+rVV10 supercell at one k-point, searched from several starting structures in PBEsol, corrected for its size, and set against HSE06's band edges", "program": "VASP 6.6.1, with our DFT code for the band edges and the permittivity, and pydefect 0.10.1 for the correction"}, "notes": ["Charges from +1 to −1 were calculated, in a supercell of 55 atoms whose images lie 9.7 Å apart. There, at one mean-value k-point, away from Γ, VASP relaxed 13 defect structures with PBEsol, and then, with r²SCAN+rVV10, the best at each charge that the defect held. A relaxation stops, often at its first step in the second functional, once it is predicted to gain under 4 meV more in the first or 8 meV in the second, and that gain is counted. One that runs out of steps may have up to 50 meV left. The size correction (after Kumagai and Oba) uses a static permittivity of 11.1 to 12.8 by axis. Of two sites it is on the one that is lowest at a charge of +1, by 0.02 eV in PBEsol. Its other charges were started only there, and on another site its levels may differ.", "Only the nearest neighbours are listed, so longer bonds may be left out."], "caution": "The crystal's structure or ground state is in some doubt; see the notes after the results.", "values": {"host_band_gap_eV": 1.47, "stable_charges": [1, 0], "transition_levels": [{"charges": "+1/0", "above_valence_band_eV": 1.46, "below_conduction_band_eV": 0.01, "kind": "shallow donor"}], "formation_energy_with_fermi_level_at_valence_band_top_eV": {"+1": -0.13, "0": 1.33, "-1": 3.02}, "formation_energy_with_fermi_level_in_mid_gap_eV": 0.61, "growth_for_these_energies": {"favours_the_defect": "most", "chemical_potentials_from_elements_at_0_K_eV": {"Se": -0.77, "As": -0.29}, "in_equilibrium_with": ["the phases into which the crystal would decompose, in its place", "solid GaAs from the Materials Project", "solid GaSe from the Materials Project"]}, "opposite_growth": {"chemical_potentials_from_elements_at_0_K_eV": {"Se": -0.57, "As": 0.0}, "in_equilibrium_with": ["the phases into which the crystal would decompose, in its place", "elemental As", "solid GaAs from the Materials Project", "solid Ga₂Se₃ from the Materials Project"], "adds_to_formation_energy_eV": 0.1}}, "structure": {"cell": {"a": 3.932, "b": 11.768, "c": 5.62}, "sites": [["Ga", "1a", 0, 0, 0], ["Ga", "2g", 0, 0.3419, 0.0079], ["Ga", "2h", 0.5, 0.1695, 0.5033], ["As", "1c", 0.5, 0, 0.2541], ["As", "2g", 0, 0.1718, 0.7573], ["Se", "1b", 0, 0.5, 0.7553], ["Se", "2h", 0.5, 0.3454, 0.2768]], "relaxed_in": "r²SCAN+rVV10", "starting_structure": "a calculated one, made by putting other elements into a structure from the Materials Project or the Crystallography Open Database and relaxing it with the learned potential PET-OMat"}, "ground_state": {"method": "r²SCAN+rVV10", "program": "our DFT code", "energy_above_hull_meV_per_atom": 7, "magnetic_order": "none"}, "notes_on_the_results": {"notes": ["Aligned by the mean electrostatic potential, HSE06's valence-band top lies 0.28 eV below r²SCAN+rVV10's, and its conduction-band bottom 0.26 eV above r²SCAN+rVV10's, whose gap is 0.93 eV with the supercell's settings. Unless it is said below, a deep level stays put while those edges move, so its depth changes by that edge's shift.", "The level (+1/0) is shallow: no deeper state of its electron was found by a search that began in PBEsol, and a hydrogen-like model with a calculated band mass of 0.13 free-electron masses binds it by roughly 0.013 eV. No negative state was found to be stable in the gap (though the crossing (+1/−1) lies only 0.10 eV inside the conduction band).", "At a charge of +1, it has 4 Ga at 2.52 to 2.56 Å, where As had 4 Ga at 2.44 Å.", "At a charge of −1 it or the atoms near it can rearrange, but the best such structure that was found misses being stable by 0.22 eV where it comes nearest: it has 3 Ga at 2.46 Å, where As had 4 Ga at 2.44 Å (of which 1 Ga is now 4.02 Å away), and one Ga atom has moved 1.7 Å away from the defect's site.", "These energies put the crystal 7 meV per atom above its competing phases of other formulas, which is within the functional's error, so it is taken as level with them, which narrows the chemical potentials' range or fixes them.", "With the Fermi level less than 0.13 eV above the valence-band top its energy is below zero, so it would form until it had pushed the Fermi level back.", "The remaining notes are on the crystal's structure and ground state.", "At its size, the gap in r²SCAN+rVV10 is typically 20 to 40% too narrow, by our tests, and can be under half the real one."], "on_the_method": {"known_error": "This sort of defect wasn't checked systematically, but donors' levels deeper than 0.1 eV were 0.4 eV from measured ones on average, and anion vacancies' 0.6 eV; formation energies were 0.5 eV off for Schottky and Frenkel pairs, nearly all in halides, and a like calculation of neutral oxygen vacancies was 0.8 eV off."}}, "run_times": {"this_property": ["Our DFT code, r²SCAN single point, 2 runs (11 atoms): 19 s (32 k-points) and 36 s (140 k-points) on 4 vCPUs (AMD EPYC).", "Our DFT code, r²SCAN single point with band energies (11 atoms, 100 k-points, bands at 118 k-points): 21 s on 16 vCPUs (AMD EPYC).", "Our DFT code, r²SCAN single point with band energies (11 atoms, 100 k-points, bands at 26 k-points): 25 s on 4 vCPUs (AMD EPYC).", "Our DFT code, HSE06 single point with band energies (11 atoms, 64 k-points, bands at 1 k-point): 3.2 min on 16 vCPUs (Intel Xeon).", "Our DFT code, r²SCAN single point with band energies (11 atoms, 72 k-points, bands at 4 k-points): 24 s on 4 vCPUs (Intel Xeon).", "Our DFT code, r²SCAN DFPT Γ-point phonons, permittivity and Born charges with their ground state (11 atoms, 100 k-points, further k-points of its own for the field's response): 3.0 min on 16 vCPUs (Intel Xeon).", "pydefect, finite-size charge corrections, 16 runs: 1 to 2 s each on 4 vCPUs, summing to 31 s.", "Its runs, timed or not, include those on the perfect crystal, and any on an element, but not those behind its hull of competing phases."]}}